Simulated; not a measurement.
{"material": "amorphous SiO₂/largely crystalline HfO₂ with an oxide layer of 50% La and 50% Nb, at 10.9×10¹⁴ cations/cm²", "family": "thinner and thicker dipole layers between amorphous silica and largely crystalline hafnia", "design": {"dopant": "La", "codopant": "Nb", "share": 50, "cations": 12}, "added_cations_1e14_per_cm2": {"La": 5.44, "Nb": 5.44}, "method": "Learned potentials made this structure. NEP89 quenched the two films, and PET-MAD relaxed them, and then, with every mass set to 25 u, melted the middle of the stack at 5000 K, held it at 3200 K for 4.5 ps, cooled it to 1400 K in 9 ps and then to 100 K, and relaxed it. r²SCAN at 500 eV (PAW, Γ point, dipole correction) then relaxed it for up to 12 steps, towards 0.12 eV/Å. Atoms tagged 0 stayed where the potentials put them, and those tagged 2 moved as one body. The undoped stacks' and crystalline oxides' values were calculated beforehand in the DFT code, with the same PAW files. A threshold shift is the vacuum step of a blank, which is the same stack with a layer of HfO₂, less this stack's. The blank's layer has as many cations as this one. What HSE06 adds to the blank is taken from a blank with eight. No cell was tested for whether bonds still join the silica to the hafnia.", "check_against_measurements": "At this dose the method failed its check. With La, Al and Y, mean shifts from the blank were 0.37 V off, where predicting no shift gives 0.29, though the three came out in the measured order. From the stack with no layer, which wasn't the check's zero, they were 0.20 V off. The measured values were interpolated or scaled from other doses, and the other elements and quantities are unchecked at this one. Measured with La alone, in other stacks: −55 mV for each 10¹⁴/cm² (Suarez-Segovia et al., IEEE Electron Device Letters), and −0.35 V from a cap of unknown dose (Sato et al., VLSI Symposium 2008). No measured shift was compared for Nb.", "limits": "There is no silicon channel, gate metal or fixed charge, and the layer was put at the interface by hand. The potentials have no explicit long-range electrostatics. PET-MAD's energies favour large dipoles more than r²SCAN's do, so it probably exaggerates differences between layers. The slab's free faces can set its gap. The melt's height is fixed by an assumed volume for each oxide, which the added thickness mostly repeats.", "note": "This is one small glass. Its step scatters from glass to glass by 0.6 to 1.2 V, depending on the layer, so only the mean of many is a prediction. A state's shares are as the DFT code divides it among the atoms, and another division would give other shares.", "zero_of_the_shifts": "The blank only adds HfO₂ to HfO₂, which should shift nothing, yet its vacuum step lies 0.41 ± 0.05 V from that of the stack with no layer, for an unknown cause. So the zero of these shifts is unsure by about that much, and those from the blank were mostly more negative than the measured ones.", "threshold_shift_of_all_cells_V": {"mean": -0.447, "standard_error": 0.075, "cells": 128, "mean_from_the_stack_with_no_layer": -0.037}, "r2SCAN": {"vacuum_step_hafnia_less_silica_eV": -1.349, "slab_gap_eV": 3.505, "highest_filled_state_shares": {"O": 0.95, "Si": 0.0, "Hf": 0.0, "Nb": 0.04, "La": 0.01}, "lowest_empty_state_shares": {"O": 0.33, "Si": 0.0, "Hf": 0.03, "Nb": 0.62, "La": 0.02}, "threshold_shift_V": -0.567, "largest_force_left_eV_per_angstrom": 0.098, "dopants": {"La": {"effective_coordination_number": 5.2, "oxygen_bond_angstrom": 2.414, "share_of_its_oxygens_on_Si": 0.36, "share_of_its_oxygens_on_Hf": 0.29}, "Nb": {"effective_coordination_number": 5.21, "oxygen_bond_angstrom": 1.965, "share_of_its_oxygens_on_Si": 0.08, "share_of_its_oxygens_on_Hf": 0.46}}, "Si_O_Si_bridges": 43, "oxygens_on_one_Si": 10, "O_O_bonds": 0}, "structure_from_the_learned_potentials": {"cell_angstrom": [10.5, 10.5, 31.0], "elements": "O Si Si Si O O O Si O O O Si Si O Si O Si Si Si O Si O O Si O O O Si Si O O O O O Si O O Si O O Si O O O O Si O O Si O O O O Si O Si O O O Si Si O O Si O O O O O O O O O O O O O O O Hf O O O Hf O O O Hf O O Hf O Hf O O O O Hf O O O Hf O O Hf O O Hf Hf Hf O O O Hf O Hf O O O O O Hf Hf Hf Hf O O O Hf Hf O O Hf O O O Hf Hf Hf O Hf O O O O O O O Nb O O O O O Nb La O O O O La O O O Nb O Nb La O O Nb O La La Nb O La O O O", "tags": "001111000001101110010001101001100011101001111100110101001111100011011110122121111112121212212111211222211221211221212212121221111222122211212221111111111111111111111111111111111111", "positions_angstrom": [[3.377, 3.662, 5.785], [4.443, 4.417, 6.769], [6.938, 6.332, 9.028], [3.872, 2.278, 11.668], [9.917, 8.138, 11.885], [0.273, 6.161, 16.12], [4.053, 10.207, 8.234], [3.452, 9.07, 7.231], [10.32, 10.194, 5.599], [0.429, 7.787, 6.882], [9.6, 4.135, 7.097], [3.366, 8.605, 12.022], [4.703, 10.285, 9.75], [0.727, 4.237, 5.142], [4.809, 3.781, 14.346], [4.44, 1.105, 10.694], [2.02, 6.407, 10.733], [1.226, 7.245, 8.231], [0.24, 4.218, 8.215], [3.816, 3.519, 15.577], [5.361, 7.169, 6.714], [0.87, 9.965, 8.054], [9.397, 2.346, 5.108], [0.413, 9.259, 12.654], [0.776, 1.246, 9.925], [4.699, 8.564, 6.327], [10.092, 3.931, 9.666], [9.644, 3.925, 5.51], [10.428, 0.563, 8.729], [2.72, 7.103, 11.991], [9.026, 10.476, 9.323], [4.219, 6.012, 6.646], [7.773, 5.666, 7.741], [6.551, 6.678, 5.722], [0.824, 1.466, 11.534], [4.937, 5.331, 13.945], [1.112, 5.214, 11.389], [0.819, 9.331, 6.554], [4.647, 2.643, 13.075], [2.749, 7.837, 8.069], [1.814, 3.294, 5.988], [7.895, 7.044, 10.17], [8.638, 3.337, 18.954], [4.393, 8.662, 13.218], [7.71, 7.318, 12.933], [7.33, 3.989, 15.973], [6.019, 4.172, 6.377], [0.948, 5.666, 8.327], [7.67, 0.117, 10.244], [6.297, 10.29, 9.431], [9.992, 1.498, 7.476], [1.969, 9.448, 12.179], [1.41, 1.772, 5.578], [4.38, 4.713, 9.71], [2.364, 9.515, 6.103], [7.235, 5.285, 6.232], [0.312, 8.781, 14.192], [4.051, 3.656, 10.861], [1.106, 7.477, 9.87], [10.301, 4.276, 11.25], [8.27, 7.936, 11.543], [4.112, 3.984, 8.294], [5.928, 7.349, 8.241], [10.37, 1.303, 5.894], [5.935, 5.254, 9.776], [10.432, 2.782, 11.931], [1.483, 3.366, 7.586], [7.601, 1.555, 10.944], [4.093, 9.044, 10.614], [9.123, 4.844, 12.182], [3.264, 5.86, 9.858], [8.346, 4.826, 5.115], [6.46, 7.327, 17.306], [3.358, 5.293, 24.074], [10.357, 0.042, 24.071], [10.256, 1.644, 20.194], [6.857, 7.82, 23.884], [7.995, 9.253, 16.386], [9.942, 0.784, 16.4], [3.396, 8.18, 21.766], [5.155, 6.726, 22.299], [1.522, 1.422, 22.186], [3.112, 1.517, 20.193], [10.358, 3.819, 25.46], [1.63, 9.223, 22.003], [8.606, 2.525, 25.832], [10.379, 4.528, 20.423], [1.607, 1.156, 24.354], [3.458, 4.18, 20.212], [5.107, 7.778, 25.84], [3.358, 3.818, 25.457], [6.81, 1.212, 20.309], [5.109, 1.155, 24.354], [8.432, 3.903, 21.884], [5.101, 3.914, 22.235], [4.982, 1.374, 22.114], [3.356, 2.566, 23.871], [8.636, 0.157, 20.497], [8.512, 9.224, 21.973], [1.611, 4.965, 25.891], [3.357, 0.04, 24.068], [8.608, 6.411, 24.371], [1.607, 2.525, 25.825], [6.408, 4.097, 17.327], [1.703, 5.446, 20.553], [8.608, 10.222, 25.888], [10.358, 5.295, 24.079], [6.966, 7.929, 21.668], [10.357, 9.075, 25.467], [1.511, 0.188, 20.493], [5.307, 9.159, 21.356], [5.108, 2.524, 25.826], [10.35, 2.57, 23.873], [8.411, 5.07, 20.134], [5.108, 4.964, 25.89], [10.396, 8.049, 21.685], [10.349, 7.822, 23.885], [8.605, 7.779, 25.846], [9.97, 8.423, 17.571], [6.856, 2.568, 23.872], [6.696, 6.45, 20.227], [8.607, 1.158, 24.357], [6.783, 2.656, 21.807], [5.11, 6.407, 24.368], [6.859, 3.817, 25.459], [8.715, 6.657, 21.947], [7.63, 8.9, 19.597], [1.638, 3.94, 22.03], [4.82, 0.376, 20.099], [3.358, 9.073, 25.463], [6.86, 5.293, 24.076], [1.609, 10.22, 25.885], [10.3, 2.961, 21.792], [5.106, 10.22, 25.886], [1.605, 7.779, 25.838], [8.609, 4.966, 25.892], [5.089, 5.292, 20.823], [3.302, 2.781, 21.793], [6.858, 9.073, 25.466], [8.598, 1.408, 22.195], [1.608, 6.408, 24.368], [6.858, 0.04, 24.071], [3.355, 7.818, 23.883], [1.666, 6.697, 22.235], [8.93, 6.311, 18.476], [6.391, 3.325, 14.754], [5.07, 2.116, 18.791], [7.998, 5.288, 15.303], [4.86, 10.392, 16.369], [10.476, 0.306, 12.304], [10.326, 9.57, 20.253], [4.194, 8.64, 16.109], [6.549, 3.922, 20.105], [3.551, 6.724, 20.344], [10.139, 1.907, 18.034], [5.764, 7.461, 14.467], [8.299, 1.016, 14.191], [0.67, 3.243, 17.431], [0.485, 7.049, 20.014], [2.324, 1.868, 11.983], [7.839, 2.699, 12.766], [7.728, 9.432, 11.354], [5.102, 9.9, 18.279], [6.338, 1.296, 16.826], [7.962, 0.591, 15.92], [6.086, 10.223, 14.988], [6.911, 2.474, 18.376], [1.203, 9.747, 16.311], [1.964, 7.98, 17.599], [1.165, 0.741, 18.36], [0.525, 6.719, 17.848], [3.181, 9.47, 20.06], [4.184, 7.732, 18.251], [9.639, 6.426, 14.107], [8.047, 8.023, 17.97], [3.24, 0.802, 16.294], [3.034, 3.03, 17.62], [8.314, 0.902, 18.376], [1.864, 5.442, 18.457], [8.32, 2.744, 16.446]]}, "structure_after_r2SCAN": {"cell_angstrom": [10.5, 10.5, 31.0], "elements": "O Si Si Si O O O Si O O O Si Si O Si O Si Si Si O Si O O Si O O O Si Si O O O O O Si O O Si O O Si O O O O Si O O Si O O O O Si O Si O O O Si Si O O Si O O O O O O O O O O O O O O O Hf O O O Hf O O O Hf O O Hf O Hf O O O O Hf O O O Hf O O Hf O O Hf Hf Hf O O O Hf O Hf O O O O O Hf Hf Hf Hf O O O Hf Hf O O Hf O O O Hf Hf Hf O Hf O O O O O O O Nb O O O O O Nb La O O O O La O O O Nb O Nb La O O Nb O La La Nb O La O O O", "tags": "001111000001101110010001101001100011101001111100110101001111100011011110122121111112121212212111211222211221211221212212121221111222122211212221111111111111111111111111111111111111", "positions_angstrom": [[3.377, 3.662, 5.785], [4.443, 4.417, 6.769], [6.939, 6.331, 9.011], [3.931, 2.203, 11.619], [9.932, 8.178, 11.697], [0.525, 5.792, 15.779], [4.053, 10.207, 8.234], [3.452, 9.07, 7.231], [10.32, 10.194, 5.599], [0.429, 7.787, 6.882], [9.6, 4.135, 7.097], [3.399, 8.58, 11.901], [4.759, 10.228, 9.703], [0.727, 4.237, 5.142], [4.927, 3.693, 14.212], [4.488, 1.023, 10.665], [2.042, 6.379, 10.715], [1.226, 7.245, 8.231], [0.24, 4.218, 8.215], [3.951, 3.485, 15.458], [5.361, 7.169, 6.714], [0.87, 9.965, 8.054], [9.397, 2.346, 5.108], [0.469, 9.22, 12.476], [0.782, 1.26, 9.907], [4.699, 8.564, 6.327], [10.103, 3.891, 9.649], [9.644, 3.925, 5.51], [10.428, 0.563, 8.729], [2.754, 7.075, 11.965], [9.056, 10.401, 9.288], [4.219, 6.012, 6.646], [7.773, 5.666, 7.741], [6.551, 6.678, 5.722], [0.879, 1.45, 11.516], [5.064, 5.207, 13.72], [1.115, 5.209, 11.386], [0.819, 9.331, 6.554], [4.745, 2.517, 13.0], [2.749, 7.837, 8.069], [1.814, 3.294, 5.988], [7.921, 7.056, 10.1], [8.772, 2.965, 18.686], [4.384, 8.714, 13.115], [7.783, 7.293, 12.824], [7.51, 3.793, 15.798], [6.019, 4.172, 6.377], [0.948, 5.666, 8.327], [7.686, 0.093, 10.163], [6.335, 10.256, 9.33], [9.992, 1.498, 7.476], [1.994, 9.426, 11.92], [1.41, 1.772, 5.578], [4.406, 4.687, 9.71], [2.364, 9.515, 6.103], [7.235, 5.285, 6.232], [0.448, 8.636, 13.978], [4.106, 3.595, 10.834], [1.134, 7.458, 9.866], [10.333, 4.24, 11.217], [8.297, 7.959, 11.448], [4.112, 3.984, 8.294], [5.928, 7.349, 8.241], [10.37, 1.303, 5.894], [5.947, 5.256, 9.774], [10.517, 2.776, 11.93], [1.483, 3.366, 7.586], [7.639, 1.564, 10.784], [4.188, 8.94, 10.512], [9.111, 4.797, 12.08], [3.274, 5.814, 9.848], [8.346, 4.826, 5.115], [6.525, 7.027, 16.896], [3.46, 4.928, 23.699], [10.458, -0.323, 23.696], [10.352, 1.285, 19.844], [6.958, 7.455, 23.509], [8.072, 8.947, 16.05], [10.047, 0.486, 16.062], [3.505, 7.841, 21.399], [5.262, 6.376, 21.929], [1.621, 1.068, 21.824], [3.192, 1.194, 19.832], [10.459, 3.454, 25.085], [1.73, 8.872, 21.628], [8.707, 2.16, 25.456], [10.488, 4.182, 20.081], [1.709, 0.791, 23.979], [3.565, 3.846, 19.858], [5.208, 7.413, 25.464], [3.46, 3.453, 25.082], [6.933, 0.89, 19.942], [5.21, 0.79, 23.979], [8.543, 3.559, 21.544], [5.201, 3.568, 21.876], [5.087, 1.024, 21.739], [3.457, 2.202, 23.496], [8.741, -0.199, 20.122], [8.61, 8.87, 21.595], [1.713, 4.6, 25.516], [3.459, -0.325, 23.693], [8.709, 6.046, 23.996], [1.708, 2.16, 25.45], [6.609, 3.882, 17.157], [1.803, 5.105, 20.209], [8.709, 9.857, 25.513], [10.46, 4.93, 23.703], [7.063, 7.581, 21.288], [10.458, 8.71, 25.092], [1.612, -0.152, 20.126], [5.423, 8.808, 20.979], [5.209, 2.159, 25.451], [10.451, 2.206, 23.498], [8.526, 4.752, 19.798], [5.209, 4.599, 25.514], [10.499, 7.708, 21.313], [10.45, 7.457, 23.51], [8.706, 7.414, 25.471], [10.05, 8.023, 17.111], [6.958, 2.203, 23.496], [6.79, 6.117, 19.842], [8.708, 0.793, 23.982], [6.903, 2.318, 21.45], [5.211, 6.042, 23.992], [6.96, 3.452, 25.084], [8.813, 6.296, 21.558], [7.759, 8.556, 19.201], [1.745, 3.591, 21.675], [4.92, 0.073, 19.751], [3.459, 8.708, 25.088], [6.961, 4.928, 23.701], [1.71, 9.856, 25.51], [10.398, 2.611, 21.429], [5.208, 9.855, 25.511], [1.706, 7.414, 25.463], [8.711, 4.601, 25.517], [5.195, 4.946, 20.464], [3.403, 2.444, 21.43], [6.959, 8.708, 25.09], [8.701, 1.051, 21.829], [1.709, 6.043, 23.993], [6.96, -0.325, 23.696], [3.457, 7.453, 23.508], [1.774, 6.353, 21.874], [9.043, 5.96, 18.115], [6.496, 3.219, 14.611], [5.167, 1.806, 18.486], [8.227, 5.062, 15.144], [4.934, 10.2, 16.075], [10.538, 0.291, 12.282], [10.431, 9.221, 19.876], [4.15, 8.483, 15.841], [6.672, 3.585, 19.784], [3.657, 6.396, 19.982], [10.214, 1.62, 17.694], [5.805, 7.372, 14.221], [8.306, 0.848, 13.933], [0.711, 2.962, 17.087], [0.569, 6.693, 19.665], [2.386, 1.819, 11.957], [7.866, 2.669, 12.631], [7.696, 9.438, 11.307], [5.245, 9.628, 17.944], [6.432, 1.077, 16.495], [8.059, 0.312, 15.633], [6.167, 9.95, 14.721], [7.027, 2.166, 18.084], [1.394, 9.489, 16.051], [2.043, 7.672, 17.37], [1.283, 0.456, 18.019], [0.64, 6.37, 17.508], [3.302, 9.151, 19.711], [4.293, 7.456, 17.913], [9.759, 6.338, 13.944], [8.143, 7.672, 17.572], [3.344, 0.653, 15.978], [3.084, 2.772, 17.389], [8.399, 0.573, 17.996], [1.984, 5.088, 18.128], [8.438, 2.477, 16.201]]}, "run_times": ["melt and quench of 2 cells with the learned potential PET-MAD, 64 runs (180 atoms): 2,250 to 5,180 s each on 4 vCPUs (AMD EPYC, Intel Xeon).", "r²SCAN relaxation, 128 runs (180 atoms): 137 to 967 s each on 16 vCPUs (AMD EPYC, Intel Xeon).", "HSE06 single point, 4 runs (180 atoms): 591 to 1,078 s each on 16 vCPUs (AMD EPYC, Intel Xeon)."]}